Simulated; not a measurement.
{"formula": "SrCo2(PO4)2·2H2O", "space_group": "C2/m", "property": "relaxed structure and formation energy", "method": {"name": "r²SCAN+U (U = 2.3 eV on Co)", "program": "dft", "known_error": "On oxides and halides with a U in our tests, it missed measured formation enthalpies by 0.03 eV per atom and volumes by 1% on average. Its competing phases and elements may have used any of our builds. Put on one zero, their energies agreed within 0.13 meV per atom in nine of ten, but about one magnetic run in fifty ended in another state."}, "notes": ["A learned potential took the relaxation's first steps, and DFT finished it. No distortion of lower symmetry was looked for, except any that an order of spins or orbitals brings, so the crystal may be unstable against one.", "The hull is built from a list of measured and predicted phases of these elements, in the same method. Most of those were relaxed by a learned potential and then loosely by DFT, which in a few left the potential's cell as it was.", "The energies of the metals with a U, and of O₂, F₂ and Cl₂, each have a shift that is fitted to measured formation enthalpies.", "The formation energy leaves out zero-point energy, which matters with so much hydrogen.", "A label such as H1 counts that element's sites, in the structure's order.", "Our list of phases has no other structure of this formula, so none was compared.", "Its gap is called direct or indirect in the zone of the magnetic cell, which is twice as large as the crystal's primitive cell and folds its bands.", "In our tests on oxides, the gap in r²SCAN with a U missed measured ones by 0.5 eV on average, and was about as often too wide as too narrow.", "r²SCAN+U can choose the wrong magnetic order, or give one to a crystal that really has none."], "caution": "Some of these results are doubtful; see the notes after them.", "structure": {"cell": {"a": 8.932, "b": 6.115, "c": 7.429, "beta": 114.27}, "sites": [["Sr", "2a", 0, 0, 0], ["Co", "4f", 0.25, 0.25, 0.5], ["H", "4i", 0.071, 0, 0.6357], ["H", "4i", 0.25, 0, 0.7897], ["P", "4i", 0.4119, 0, 0.2197], ["O", "4i", 0.1803, 0, 0.6389], ["O", "4i", 0.294, 0, 1.0021], ["O", "4i", 0.2988, 0, 0.3354], ["O", "8j", 0.0196, 0.2915, 0.2708]], "relaxed_in": "r²SCAN+U (U = 2.3 eV on Co)", "before_relaxation": {"source": "a calculated one from the Open Quantum Materials Database", "space_group": "C2/m", "cell": {"a": 8.911, "b": 5.992, "c": 7.382, "beta": 114.28}, "sites": [["Sr", "2a", 0, 0, 0], ["Co", "4f", 0.25, 0.25, 0.5], ["H", "4i", 0.0701, 0, 0.636], ["H", "4i", 0.2523, 0, 0.7961], ["P", "4i", 0.4123, 0, 0.2182], ["O", "4i", 0.1811, 0, 0.6396], ["O", "4i", 0.2942, 0, 0.9978], ["O", "4i", 0.297, 0, 0.3322], ["O", "8j", 0.0199, 0.2862, 0.2697]]}}, "values": {"formation_energy_eV_per_atom": -2.022, "energy_above_hull_meV_per_atom": 9, "band_gap_eV": 3.43, "gap_is_direct": true, "least_direct_gap_eV": 3.43, "density_g_per_cm3": 3.87, "volume_Å3_per_atom": 9.74, "magnetic_order": "antiferromagnetic", "kind_of_order_is_decided_in_this_method": true, "net_moment_μB_per_formula_unit": 0.0, "dimensions_of_bonding": 3, "is_polar": false, "nearest_neighbours_Å": {"H–O": 0.97, "P–O": 1.52, "Co–O": 2.08, "Sr–O": 2.62}, "neighbours": {"Sr": "8 O (2 at 2.62, 4 at 2.64 and 2 at 2.80 Å)", "Co": "6 O (4 at 2.08 and 2 at 2.11 Å) [CoO₆ octahedron, angles 84 to 96°]", "H1": "1 O at 0.97 Å, facing 2 O at 2.19 Å (O–H···O 120°)", "H2": "1 O at 1.03 Å, facing 1 O at 1.46 Å (O–H···O 161°)", "P": "4 O (1 at 1.52, 2 at 1.55 and 1 at 1.57 Å)", "O1": "2 H at 0.97 and 1.03 Å (100° apart) and 2 Co at 2.08 Å (Co–O–Co 95°)", "O2": "1 H at 1.46 Å (bonded to another atom), 1 P at 1.52 Å and 1 Sr at 2.62 Å", "O3": "1 P at 1.57 Å, 2 Co at 2.11 Å and 1 Sr at 2.80 Å", "O4": "1 P at 1.55 Å, 1 Co at 2.08 Å (P–O–Co 127°) and 1 Sr at 2.64 Å"}, "shortest_distances_of_other_pairs_Å": {"Co–Co": 3.06, "Sr–Co": 3.78}, "lowest_mixture_of_other_formulas": [{"formula": "Co3(PO4)2·4H2O", "space_group": "P2_1/c", "share_of_atoms": 0.658, "formation_energy_eV_per_atom": -1.602, "structure_is_by_analogy": true}, {"formula": "Sr2Co(PO4)2", "space_group": "P2_1/c", "share_of_atoms": 0.342, "formation_energy_eV_per_atom": -2.855, "structure_is_from": "the Materials Project"}], "energy_above_that_mixture_meV_per_atom": 9}, "notes_on_the_results": {"notes": ["Through its 8 O, Sr shares edges with 4 Co and 2 P, and corners with 4 P. Through its 6 O, Co shares edges with 2 Sr and 2 Co, and corners with 4 P. Through its 4 O, P shares an edge with 1 Sr, and corners with 2 Sr and 4 Co.", "The formation energy is relative to fcc Sr (ferromagnetic in r²SCAN, unlike the real metal; the moments lower that metal by about 8 meV per Sr atom), Co's fitted energy, H₂ molecules, black P (measured enthalpies usually start from red P or else from white P, which lies higher) and O₂'s fitted energy.", "Occupations of the d shells' natural orbitals, out of 1 for each spin, with U = 2.3 eV on Co: Co, majority 1.00 × 4, 0.99 and minority 1.00, 0.99, 0.11, 0.10, 0.04.", "The electrons with a U may settle in several states, and this is the lowest that a search found in this cell."]}, "run_times": {"relaxation_and_ground_state": ["The learned potential PET-OMat, first guess at the structure, which DFT may not use (19 atoms): 9 s on 4 vCPUs (AMD EPYC).", "r²SCAN+U single point, 11 runs: from 15 s (19 atoms, 45 k-points, light settings) to 31 s (19 atoms, 63 k-points, spin-polarised) on 4 vCPUs (Intel Xeon), summing to 4.3 min.", "r²SCAN+U single point, 11 runs (spin-polarised): from 8 s (19 atoms, 45 k-points, light settings) to 32 s (38 atoms, 120 k-points) on 16 vCPUs (Intel Xeon), summing to 2.8 min.", "r²SCAN+U search for the lowest filling of the orbitals, 2 runs (spin-polarised, light settings): 57 s (38 atoms, 8 k-points) and 68 s (19 atoms, 16 k-points) on 4 vCPUs (Intel Xeon).", "r²SCAN+U relaxation (19 atoms, 63 k-points, spin-polarised, 6 steps): 20 s on 16 vCPUs (Intel Xeon).", "r²SCAN+U single point with band energies, 2 runs (38 atoms, 120 k-points, spin-polarised): 42 s (bands at 46 k-points) and 50 s (bands at 71 k-points) on 16 vCPUs (Intel Xeon).", "Together these used 1.7 vCPU-hours."]}}